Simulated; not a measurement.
{"formula": "C13H15NO4Zn", "space_group": "P-1", "property": "orbital make-up of the electronic states", "method": {"name": "r²SCAN+rVV10, with Löwdin's projections of the states", "program": "our DFT code", "known_error": "In our tests on 61 crystals, our DFT code and VASP agreed within 0.05 eV on a centre and 1 point on a share nine times in ten, but another choice of orbitals often changes a share by 10 to 60% of itself, and typically moves a centre by 0.1 eV, or by 0.3 for an early metal's d and 0.7 for a metal's p."}, "notes": ["Our DFT code projects the states on free atoms' orbitals, made orthogonal by Löwdin's method, and our own script averages over energy, so counts and shares are approximate.", "A shell's centre is the mean energy of the middle 80% of its filled states, over all its element's atoms, and its marks are the means around their 10% and 90% points. Its count includes its share of the bonds, so a formally empty shell has one too.", "In our tests against measurement (in arXiv:1505.05245 and arXiv:2007.11150), r²SCAN put the d states of Zn and Cd 1.6 to 3.2 eV too high.", "Energies are from the valence-band top, and states are counted down to −12 eV, or −17 for Zn 3d. A shell may have gaps between its marks, so its centre is a mean and needn't be a level. Weight in a distant band can pull a mark far out, and the centre too.", "The shares of the highest filled and the lowest empty state are means over any states that are degenerate with them. Those within 0.3 eV can differ, since a flatter band nearby can outweigh that state.", "The rest of the states lies in shells that aren't named, such as most elements' outer s, or in no orbital, as between the atoms. Most metals' empty p shells aren't projected on, so their neighbours' counts and shares take in part of that weight.", "The remaining notes are on the crystal's structure and ground state.", "In a crystal of molecules, the gap in r²SCAN+rVV10 was typically 35 to 45% narrower than by G₀W₀ in our tests."], "caution": "Some of these results are doubtful; see the notes after them.", "structure": {"cell": {"a": 6.985, "b": 9.431, "c": 9.577, "alpha": 72.69, "beta": 94.6, "gamma": 87.56}, "sites": [["N", "2i", 0.159, 0.0947, 0.1822], ["H", "2i", 0.0338, 0.6313, 0.4443], ["H", "2i", 0.1436, 0.5235, 0.2573], ["H", "2i", 0.1813, 0.418, 0.9379], ["H", "2i", 0.2569, 0.6848, 0.0257], ["H", "2i", 0.1227, 0.3783, 0.1216], ["H", "2i", 0.2777, 0.4567, 0.6586], ["H", "2i", 0.3194, 0.9446, 0.872], ["H", "2i", 0.3213, 0.2146, 0.8514], ["H", "2i", 0.288, 0.1431, 0.6514], ["H", "2i", 0.497, 0.2421, 0.6021], ["H", "2i", 0.3671, 0.3723, 0.0847], ["H", "2i", 0.4312, 0.2121, 0.3688], ["H", "2i", 0.4851, 0.5576, 0.6069], ["H", "2i", 0.5093, 0.948, 0.3936], ["H", "2i", 0.4585, 0.4739, 0.7925], ["Zn", "2i", 0.0618, 0.1389, 0.3675], ["C", "2i", 0.0862, 0.7024, 0.3455], ["C", "2i", 0.0886, 0.8539, 0.3275], ["C", "2i", 0.1495, 0.6423, 0.2381], ["C", "2i", 0.1582, 0.9467, 0.1967], ["C", "2i", 0.2135, 0.7307, 0.1106], ["C", "2i", 0.2181, 0.8855, 0.0877], ["C", "2i", 0.2171, 0.1875, 0.0621], ["C", "2i", 0.2749, 0.672, 0.6944], ["C", "2i", 0.2213, 0.3486, 0.0508], ["C", "2i", 0.276, 0.9866, 0.9597], ["C", "2i", 0.2763, 0.135, 0.948], ["C", "2i", 0.3786, 0.5313, 0.6864], ["C", "2i", 0.4053, 0.1578, 0.5816], ["O", "2i", 0.0281, 0.9187, 0.4213], ["O", "2i", 0.0932, 0.6702, 0.6999], ["O", "2i", 0.3213, 0.2046, 0.4323], ["O", "2i", 0.3677, 0.7821, 0.697]], "relaxed_in": "r²SCAN+rVV10", "starting_structure": "a measured one from the Crystallography Open Database"}, "values": {"filled_shells": {"N 2p": {"electrons_per_atom": 3.7, "centre_eV": -5.19, "lower_mark_eV": -10.2, "upper_mark_eV": -1.8}, "H 1s": {"electrons_per_atom": 0.6, "centre_eV": -5.89, "lower_mark_eV": -9.4, "upper_mark_eV": -3.5}, "Zn 3d": {"electrons_per_atom": 10.0, "centre_eV": -5.14, "lower_mark_eV": -6.6, "upper_mark_eV": -3.4}, "C 2p": {"electrons_per_atom": 2.7, "centre_eV": -5.54, "lower_mark_eV": -9.4, "upper_mark_eV": -1.9}, "O 2p": {"electrons_per_atom": 4.7, "centre_eV": -4.37, "lower_mark_eV": -8.4, "upper_mark_eV": -1.6}}, "shares_within_0.3_eV_of_the_valence_band_top_percent": {"C 2p": 70, "O 2p": 22, "N 2p": 5, "Zn 3d": 1, "the rest": 2}, "shares_within_0.3_eV_of_the_conduction_band_bottom_percent": {"C 2p": 73, "N 2p": 18, "O 2p": 2, "H 1s": 2, "the rest": 5}, "shares_of_the_highest_filled_state_percent": {"C 2p": 70, "O 2p": 22, "N 2p": 6, "Zn 3d": 1, "the rest": 1}, "shares_of_the_lowest_empty_state_percent": {"C 2p": 73, "N 2p": 16, "H 1s": 2, "O 2p": 2, "the rest": 5}}, "ground_state": {"method": "r²SCAN+rVV10", "program": "our DFT code", "energy_above_hull_meV_per_atom": 136, "magnetic_order": "none"}, "notes_on_the_results": {"notes": ["What a shell has below the lowest energy that is counted, as in the 2s bands of N, O and F, is left out, so its count can be short. That limit may run through a band here, so the marks and centres of N 2p may depend on it.", "The remaining notes are on the crystal's structure and ground state.", "Its volume ends 6% smaller than in the measured structure from which it began. The calculation leaves out thermal and zero-point expansion."]}, "run_times": {"this_property": ["Our DFT code, r²SCAN+rVV10 single point with density of states (68 atoms, 36 k-points, 336-point k-mesh for the density of states): 2.8 min on 16 vCPUs (AMD EPYC)."]}}